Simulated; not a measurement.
{"series": "Kinks in the B step (close-packed, with a triangular microfacet) on Ni(111)", "what_changes": "the kinks' spacing", "about": "These values are gathered from the members' own records, and the series may have further members that aren't given here. A pair of members is compared in the methods that have both. The methods disagree on it if two put it in opposite orders, each by more than any stated margin, and it's otherwise too close to tell if one is within that margin. Signs are counted likewise. A percentage is null where the mean size is within the margin. Agreement between methods doesn't show that they're right.", "quantities": [{"quantity": "the kink's energy, in meV", "methods_and_checks": ["Single points in VASP on PBEsol's structures, each stretched to the method's own bulk lattice, at 0 K and with no reconstruction. The slabs are about 12.5 Å thick, with 0.3 eV of smearing. The method missed our check against ten measured kink energies: r²SCAN+rVV10 was within about 35% on Cu, Ag and Ni, up to 53% high on Pt, and far off on Pb. It was far off on TiN too, in a comparison that isn't like for like."], "members": [{"member": "6.1 Å", "r²SCAN+rVV10": 260.0, "PBEsol": 228.0, "RPBE": 192.0, "LDA": 240.0}, {"member": "8.6 Å", "r²SCAN+rVV10": 257.0, "PBEsol": 225.0, "RPBE": 190.0, "LDA": 238.0}], "agreement": {"margin": 15.0, "all methods": {"on_each_member's_sign": {"agree": 2, "disagree": 0}, "on_each_pair's_order": {"agree": 0, "disagree": 0, "too_close_to_tell": 1}}, "PBEsol against r²SCAN+rVV10": {"on_each_member's_sign": {"agree": 2, "disagree": 0}, "on_each_pair's_order": {"agree": 0, "disagree": 0, "too_close_to_tell": 1}, "mean_difference": -32.0, "mean_absolute_difference_as_percent_of_the_mean_size": 12.4, "mean_absolute_difference_in_changes_between_members_as_percent_of_their_mean_size": null}, "RPBE against r²SCAN+rVV10": {"on_each_member's_sign": {"agree": 2, "disagree": 0}, "on_each_pair's_order": {"agree": 0, "disagree": 0, "too_close_to_tell": 1}, "mean_difference": -67.5, "mean_absolute_difference_as_percent_of_the_mean_size": 26.1, "mean_absolute_difference_in_changes_between_members_as_percent_of_their_mean_size": null}, "LDA against r²SCAN+rVV10": {"on_each_member's_sign": {"agree": 2, "disagree": 0}, "on_each_pair's_order": {"agree": 0, "disagree": 0, "too_close_to_tell": 1}, "mean_difference": -19.5, "mean_absolute_difference_as_percent_of_the_mean_size": 7.5, "mean_absolute_difference_in_changes_between_members_as_percent_of_their_mean_size": null}}}]}